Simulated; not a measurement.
{"formula": "Hf2FePtSb2", "space_group": "I-42d", "property": "band gap under pressure", "method": {"name": "r²SCAN, from cells of slightly less and more volume with the shape and atoms relaxed, at 0 K", "program": "dft", "known_error": "In our tests of r²SCAN on nine mostly stiff crystals without moments, the gap's dE/d ln V was on average 1.0 eV from the measured one and its dE/dP 7 meV per GPa, though a soft crystal's error per GPa can be many times that."}, "notes": ["The slopes leave out spin–orbit coupling, which can change them.", "The remaining notes are on the crystal's structure and ground state.", "The gap in r²SCAN is typically 20 to 30% too narrow, by our tests."], "values": {"gap_slope_with_pressure_meV_per_GPa": 7.3, "gap_slope_with_log_volume_eV": -1.12, "least_direct_gap_slope_with_log_volume_eV": -1.85, "hydrostatic_bulk_modulus_GPa": 153}, "structure": {"cell": {"a": 6.223, "c": 12.306}, "sites": [["Hf", "8d", 0.2409, 0.25, 0.125], ["Fe", "4a", 0, 0, 0], ["Pt", "4b", 0, 0, 0.5], ["Sb", "8d", 0.7705, 0.25, 0.125]], "relaxed_in": "r²SCAN", "starting_structure": "a calculated one from the Open Quantum Materials Database"}, "ground_state": {"method": "r²SCAN", "program": "dft", "energy_above_hull_meV_per_atom": 0, "band_gap_eV": 1.3, "band_gap_with_spin_orbit_eV": 1.27, "magnetic_order": "none"}, "notes_on_the_results": {"notes": ["With 2% less and more volume (steps of 0.02 in ln V), and the shape and atoms relaxed, the pressure changes by +3.19 and −2.91 GPa, which is a bulk modulus of 153 GPa. Each 1% of volume changes a by 0.33% and c by 0.34%.", "The r²SCAN gap changes by +21 meV when squeezed and by −24 meV when stretched, so dE/d ln V is −1.12 eV and dE/dP is 7.3 meV per GPa.", "The least direct gap changes by +37 meV when squeezed and by −37 meV when stretched, so its dE/d ln V is −1.85 eV and its dE/dP is 12.1 meV per GPa."]}, "run_times": {"this_property": ["r²SCAN relaxation in a fixed cell, 5 runs (12 atoms, 144 k-points): from 12 s (1 step) to 18 s (3 steps) on 16 vCPUs (AMD EPYC), summing to 78 s.", "r²SCAN single point with band energies, 3 runs (12 atoms, 36 k-points, bands at 31 k-points): 21 to 23 s each on 4 vCPUs (AMD EPYC), summing to 66 s.", "Together these used 25 vCPU-minutes."]}}